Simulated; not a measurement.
{"material": "amorphous Si₀.₆Ge₀.₄O₂ on monolayer MoS₂", "family": "amorphous insulators on monolayer channels", "design": {"channel": "MoS2", "host": "Si", "guest": "Ge", "share": 0.4, "nitrogen": 0}, "what": "one cell of amorphous Si₀.₆Ge₀.₄O₂", "formula": "Ge15O76Si23", "method": "Quenched from the melt with the learned potential PET-MAD, which also gave the vibrations, and relaxed with its cell in r²SCAN (our DFT code). The gap with vibrations is from one snapshot, so its difference from the gap at rest is noisy. A gap is at Γ. It passes over one filled level for every 20 anions, and up to as many empty ones that are spread over fewer than ten atoms. The optical permittivity is from r²SCAN in VASP.", "check_against_measurements": {"summary": "This method failed its check, against 20 barriers for holes by photoemission on MoS₂ and WS₂ of one or more layers. A change of insulator was 1.31 eV off (root mean square), where 0.5 was allowed and predicting no change gives 1.28. The values were 1.0 eV off, and the worst, one each of TiO₂ and ZnO, 2.5 eV. Three changes of channel on silica were 0.95 eV off, against 0.57. Six conduction edges by internal photoemission were from 0.4 eV too low to 1.4 eV too high. These figures are from before hydrogen was tethered to the anions in the melt. The channel's gap, which the barrier for electrons subtracts, is unchecked, as are the density, the permittivity and the bonds.", "properties": {}}, "caveats": ["By our own rule, a cell is partly crystallised if its cations' strongest Bragg peak is over half a perfect crystal's. Glassy ones have 0.15 to 0.4 of it, and some lie between.", "The hybrid's gaps of these glasses can miss those of real films by about 2 eV either way. Silica's is 9.9 eV against a measured 8.9 (Afanas'ev and Stesmans, 2000)."], "quench_ps": 13.8, "partly_crystallised": false, "density_g_cm3": 2.581, "optical_permittivity_zz": 2.181, "gap_ev": {"r2scan": 5.007, "hse06": 6.215, "dielectric_dependent_pbe0": 9.27, "dielectric_dependent_pbe0_with_vibrations": 8.904}, "cations": {"Ge": {"anions_around": 4.0, "median_bond_angstrom": 1.745}, "Si": {"anions_around": 4.0, "median_bond_angstrom": 1.62}}, "largest_force_left_ev_angstrom": 0.028, "structure_from_learned_potential": {"lattice_angstrom": [[12.303, 0.0, 0.0], [0.0, 12.303, 0.0], [0.0, 0.0, 12.303]], "sites_fractional": [["O", 0.349, 0.8563, 0.1745], ["Ge", 0.9986, 0.1665, 0.3091], ["O", 0.1369, 0.8683, 0.2232], ["O", 0.7924, 0.4045, 0.9629], ["Si", 0.6229, 0.108, 0.8813], ["O", 0.5374, 0.8558, 0.2981], ["O", 0.6643, 0.4955, 0.4783], ["O", 0.9619, 0.5329, 0.8723], ["Si", 0.1737, 0.5736, 0.1104], ["O", 0.4343, 0.3615, 0.7458], ["O", 0.2074, 0.3253, 0.9819], ["Si", 0.279, 0.4644, 0.4568], ["O", 0.21, 0.1267, 0.5764], ["Si", 0.3967, 0.6733, 0.4401], ["O", 0.5723, 0.0389, 0.3967], ["O", 0.3575, 0.7633, 0.3552], ["Ge", 0.5506, 0.8519, 0.8498], ["Si", 0.4528, 0.2899, 0.8536], ["O", 0.3578, 0.2027, 0.8669], ["Si", 0.0086, 0.3517, 0.671], ["O", 0.8272, 0.8994, 0.9057], ["O", 0.0803, 0.1895, 0.421], ["O", 0.0888, 0.9193, 0.7366], ["O", 0.6425, 0.1226, 0.0101], ["O", 0.0014, 0.4446, 0.5783], ["Si", 0.6216, 0.9167, 0.3813], ["O", 0.2974, 0.0129, 0.9384], ["O", 0.6665, 0.1651, 0.2159], ["Si", 0.7726, 0.792, 0.9637], ["O", 0.4067, 0.0705, 0.5318], ["O", 0.2186, 0.6777, 0.1767], ["Si", 0.0206, 0.7652, 0.4756], ["O", 0.0138, 0.0321, 0.2707], ["O", 0.7503, 0.3732, 0.2192], ["O", 0.2842, 0.3588, 0.3782], ["O", 0.9809, 0.4474, 0.363], ["O", 0.7945, 0.0198, 0.1223], ["Ge", 0.3132, 0.8724, 0.9347], ["Si", 0.9976, 0.9407, 0.6433], ["O", 0.3548, 0.3219, 0.1612], ["O", 0.5112, 0.3949, 0.3196], ["Si", 0.4411, 0.4184, 0.6294], ["Si", 0.64, 0.8205, 0.6278], ["O", 0.07, 0.6138, 0.0372], ["Ge", 0.743, 0.2522, 0.298], ["Ge", 0.7975, 0.9701, 0.7858], ["O", 0.6763, 0.6925, 0.6165], ["O", 0.1521, 0.7734, 0.4649], ["O", 0.9262, 0.8566, 0.1795], ["O", 0.3719, 0.9812, 0.3447], ["O", 0.1635, 0.7205, 0.6606], ["Ge", 0.393, 0.3169, 0.2969], ["O", 0.4394, 0.3715, 0.9576], ["O", 0.3423, 0.708, 0.5542], ["Si", 0.2278, 0.8062, 0.153], ["Ge", 0.9082, 0.4021, 0.878], ["O", 0.7366, 0.0946, 0.8154], ["O", 0.6273, 0.8687, 0.5049], ["O", 0.6614, 0.7706, 0.8929], ["Ge", 0.3222, 0.3862, 0.0383], ["Ge", 0.1361, 0.7922, 0.7783], ["O", 0.5268, 0.6716, 0.4522], ["Ge", 0.8235, 0.3601, 0.0958], ["Si", 0.0845, 0.1446, 0.5435], ["O", 0.2786, 0.5221, 0.0461], ["O", 0.323, 0.0448, 0.731], ["O", 0.1598, 0.5151, 0.4604], ["O", 0.9704, 0.8251, 0.584], ["O", 0.9371, 0.4391, 0.1271], ["O", 0.2671, 0.9092, 0.5792], ["O", 0.158, 0.151, 0.8397], ["O", 0.9058, 0.0073, 0.708], ["Si", 0.7306, 0.1308, 0.1054], ["Ge", 0.0263, 0.4077, 0.2338], ["O", 0.7317, 0.8867, 0.6925], ["O", 0.2142, 0.8245, 0.0237], ["O", 0.0426, 0.7314, 0.8615], ["O", 0.7374, 0.9065, 0.3171], ["O", 0.1125, 0.364, 0.7555], ["Si", 0.0295, 0.5122, 0.4687], ["O", 0.4464, 0.8227, 0.9416], ["Ge", 0.1235, 0.2849, 0.876], ["Ge", 0.5897, 0.3805, 0.4382], ["O", 0.558, 0.995, 0.8608], ["Ge", 0.7901, 0.8944, 0.1844], ["O", 0.8655, 0.6968, 0.9696], ["Si", 0.9844, 0.6433, 0.9395], ["O", 0.2703, 0.8113, 0.8158], ["O", 0.9944, 0.3021, 0.9346], ["O", 0.4247, 0.1869, 0.3424], ["O", 0.3582, 0.5544, 0.4028], ["Si", 0.4063, 0.8663, 0.2919], ["O", 0.032, 0.0243, 0.5484], ["O", 0.3204, 0.4373, 0.5795], ["Si", 0.4445, 0.0743, 0.405], ["O", 0.9848, 0.6373, 0.4723], ["O", 0.533, 0.8268, 0.7092], ["O", 0.9807, 0.8385, 0.3748], ["O", 0.5642, 0.2199, 0.8432], ["Si", 0.3008, 0.0349, 0.6022], ["O", 0.8961, 0.3625, 0.742], ["O", 0.0452, 0.2668, 0.2196], ["Ge", 0.5965, 0.597, 0.551], ["O", 0.5066, 0.3397, 0.5456], ["O", 0.0206, 0.2314, 0.6188], ["Si", 0.017, 0.9006, 0.2648], ["O", 0.8273, 0.2185, 0.0821], ["O", 0.8623, 0.1882, 0.3386], ["O", 0.1405, 0.4824, 0.2], ["Si", 0.2813, 0.1008, 0.842], ["O", 0.7286, 0.811, 0.0879], ["O", 0.5059, 0.5337, 0.6409], ["Si", 0.2349, 0.7815, 0.5668], ["O", 0.6828, 0.2768, 0.4217]]}, "structure_after_r2scan": {"lattice_angstrom": [[12.792, 0.484, 0.014], [0.484, 12.17, 0.126], [0.014, 0.126, 12.217]], "sites_fractional": [["O", 0.3508, 0.8369, 0.1803], ["Ge", 0.9942, 0.1706, 0.3031], ["O", 0.1398, 0.87, 0.2138], ["O", 0.8039, 0.4247, 0.9621], ["Si", 0.6199, 0.095, 0.879], ["O", 0.5363, 0.8428, 0.2993], ["O", 0.6518, 0.4811, 0.4788], ["O", 0.9793, 0.5388, 0.8804], ["Si", 0.1706, 0.574, 0.118], ["O", 0.4234, 0.3482, 0.7423], ["O", 0.2058, 0.3232, 0.9867], ["Si", 0.2791, 0.4749, 0.4546], ["O", 0.2054, 0.1273, 0.5696], ["Si", 0.3909, 0.6768, 0.4527], ["O", 0.5656, 0.0253, 0.3967], ["O", 0.3579, 0.7836, 0.3791], ["Ge", 0.5552, 0.8492, 0.8566], ["Si", 0.4412, 0.2801, 0.8549], ["O", 0.3544, 0.1936, 0.8694], ["Si", 0.0153, 0.3638, 0.6731], ["O", 0.819, 0.9009, 0.8939], ["O", 0.0715, 0.1908, 0.4157], ["O", 0.0734, 0.9283, 0.7451], ["O", 0.6832, 0.1152, 0.9892], ["O", 0.0097, 0.4605, 0.5808], ["Si", 0.6196, 0.9016, 0.3773], ["O", 0.3036, 0.002, 0.9393], ["O", 0.6731, 0.1817, 0.196], ["Si", 0.7754, 0.7974, 0.9632], ["O", 0.3961, 0.0513, 0.5246], ["O", 0.2172, 0.67, 0.189], ["Si", 0.0275, 0.7755, 0.4751], ["O", 0.0162, 0.0393, 0.2535], ["O", 0.7513, 0.3846, 0.216], ["O", 0.2877, 0.3698, 0.3759], ["O", 0.9873, 0.4583, 0.3653], ["O", 0.8144, 0.03, 0.1379], ["Ge", 0.3175, 0.8593, 0.9313], ["Si", 0.992, 0.9498, 0.6438], ["O", 0.3546, 0.3162, 0.1618], ["O", 0.5039, 0.3952, 0.3168], ["Si", 0.4371, 0.4115, 0.6287], ["Si", 0.6477, 0.8046, 0.6271], ["O", 0.0683, 0.6245, 0.0501], ["Ge", 0.742, 0.2576, 0.2884], ["Ge", 0.7866, 0.9552, 0.7635], ["O", 0.6655, 0.6697, 0.6262], ["O", 0.1545, 0.7711, 0.47], ["O", 0.9333, 0.8534, 0.1829], ["O", 0.3782, 0.991, 0.3216], ["O", 0.1573, 0.7245, 0.6695], ["Ge", 0.3934, 0.3199, 0.2972], ["O", 0.4245, 0.3658, 0.9547], ["O", 0.3353, 0.7005, 0.5694], ["Si", 0.2341, 0.7969, 0.1567], ["Ge", 0.9186, 0.4157, 0.8818], ["O", 0.6969, 0.0686, 0.7759], ["O", 0.6336, 0.8483, 0.5007], ["O", 0.6678, 0.768, 0.9011], ["Ge", 0.3141, 0.3823, 0.0389], ["Ge", 0.1303, 0.7993, 0.7863], ["O", 0.5158, 0.6657, 0.4649], ["Ge", 0.8292, 0.3726, 0.0965], ["Si", 0.0826, 0.1511, 0.5415], ["O", 0.2694, 0.5212, 0.0463], ["O", 0.321, 0.0422, 0.728], ["O", 0.1601, 0.5229, 0.4587], ["O", 0.9765, 0.8346, 0.5835], ["O", 0.9316, 0.4531, 0.1319], ["O", 0.2555, 0.9075, 0.5846], ["O", 0.1631, 0.1495, 0.8455], ["O", 0.8872, 0.0097, 0.6945], ["Si", 0.7491, 0.1392, 0.0954], ["Ge", 0.0239, 0.415, 0.234], ["O", 0.7508, 0.8507, 0.6795], ["O", 0.2303, 0.8073, 0.0246], ["O", 0.0423, 0.7407, 0.8706], ["O", 0.7314, 0.8969, 0.3118], ["O", 0.1153, 0.366, 0.7579], ["Si", 0.035, 0.5234, 0.4673], ["O", 0.4471, 0.8025, 0.9255], ["Ge", 0.1265, 0.2858, 0.8808], ["Ge", 0.5811, 0.3716, 0.4357], ["O", 0.5525, 0.9878, 0.8958], ["Ge", 0.8001, 0.8984, 0.1868], ["O", 0.8702, 0.7009, 0.9742], ["Si", 0.9893, 0.6506, 0.9469], ["O", 0.2608, 0.816, 0.8136], ["O", 0.0012, 0.3065, 0.9387], ["O", 0.4285, 0.1907, 0.3526], ["O", 0.3506, 0.5668, 0.402], ["Si", 0.4093, 0.8643, 0.2924], ["O", 0.0305, 0.0356, 0.5539], ["O", 0.322, 0.4436, 0.5771], ["Si", 0.4418, 0.068, 0.4013], ["O", 0.9887, 0.6518, 0.4662], ["O", 0.5507, 0.8402, 0.7121], ["O", 0.9933, 0.8581, 0.3753], ["O", 0.5528, 0.2099, 0.8533], ["Si", 0.2945, 0.0298, 0.5997], ["O", 0.9068, 0.3815, 0.7445], ["O", 0.0375, 0.2724, 0.2153], ["Ge", 0.5879, 0.5825, 0.5592], ["O", 0.5025, 0.331, 0.5435], ["O", 0.0252, 0.244, 0.6177], ["Si", 0.0228, 0.9063, 0.2563], ["O", 0.8356, 0.2293, 0.076], ["O", 0.8616, 0.194, 0.3329], ["O", 0.1375, 0.4766, 0.2006], ["Si", 0.2837, 0.0949, 0.8433], ["O", 0.7376, 0.8286, 0.0868], ["O", 0.5021, 0.5195, 0.648], ["Si", 0.2288, 0.7797, 0.576], ["O", 0.6759, 0.2666, 0.4113]]}, "run_times": ["r²SCAN and HSE06 on the channel in our DFT code, 2 runs (3 to 12 atoms): 8 to 30 s each on 16 vCPUs (AMD EPYC, Intel Xeon).", "melt, quench and vibrations of the glass with PET-MAD, 6 runs (114 atoms): 1,279 to 2,424 s each on 4 vCPUs (AMD EPYC, Intel Xeon).", "r²SCAN relaxation of the glass in our DFT code, 6 runs (114 atoms): 92 to 279 s each on 16 vCPUs (AMD EPYC, Intel Xeon).", "levels of the glass in our DFT code, once with HSE06 and twice with dielectric-dependent PBE0, 6 runs (114 atoms): 265 to 495 s each on 16 vCPUs (AMD EPYC, Intel Xeon).", "melt and quench of the film with PET-MAD, 16 runs (138 atoms): 881 to 2,428 s each on 4 vCPUs (AMD EPYC, Intel Xeon).", "relaxation of the sheet on the film with PET-MAD and D3, 16 runs (174 atoms): 375 to 649 s each on 4 vCPUs (AMD EPYC, Intel Xeon).", "r²SCAN+rVV10 relaxation of the stack in our DFT code, 16 runs (174 atoms): 62 to 186 s each on 16 vCPUs (AMD EPYC, Intel Xeon)."]}